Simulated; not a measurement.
{"formula": "C6H8AuN3", "space_group": "C2/m", "property": "refractive index and optical absorption", "method": {"name": "r²SCAN+rVV10 by independent particles, moved to HSE06's gap, without excitons, local fields, phonons or spin–orbit coupling", "program": "dft", "known_error": "In our tests on three crystals of molecules or rare-gas atoms the refractive index was 6 to 9% too high, partly because their relaxed cells are denser than the measured ones."}, "notes": ["Local fields, which are strong in a molecule or a molecular ion, would lower the index most along its bonds, and can halve the birefringence. If p, d or f levels of Au form a band edge, spin–orbit coupling mixes them, which can shrink the spread between polarisations.", "The onsets rest on HSE06's gap, which is too narrow in such crystals, and leave out excitons, which lower a real edge and so take back much of that error, or reverse it. In our two tests, that gap lay 0.3 and 0.4 eV above the measured edge of absorption.", "Coordinates of k are in the reciprocal axes of the conventional cell.", "The remaining notes are on the crystal's structure and ground state.", "With spin–orbit coupling a gap in r²SCAN+rVV10 is usually too narrow, so it needn't be nearer the real one than the gap without."], "caution": "Some of these results are doubtful; see the notes after them.", "structure": {"cell": {"a": 15.543, "b": 6.16, "c": 7.901, "beta": 107.56}, "sites": [["Au", "2a", 0, 0, 0], ["Au", "2b", 0, 0.5, 0], ["C", "4i", 0.0576, 0, 0.2609], ["C", "4i", 0.2192, 0, 0.9197], ["C", "4i", 0.2478, 0, 0.0998], ["C", "4i", 0.2965, 0, 0.6834], ["C", "4i", 0.371, 0, 0.0069], ["C", "4i", 0.3993, 0, 0.3326], ["N", "4i", 0.0948, 0, 0.4127], ["N", "4i", 0.2956, 0, 0.866], ["N", "4i", 0.3408, 0, 0.1504], ["H", "4i", 0.1522, 0, 0.8262], ["H", "4i", 0.2102, 0, 0.1944], ["H", "4i", 0.3665, 0, 0.684], ["H", "4i", 0.4687, 0, 0.3282], ["H", "8j", 0.1117, 0.3538, 0.5984], ["H", "8j", 0.238, 0.3566, 0.3851]], "relaxed_in": "r²SCAN+rVV10", "starting_structure": "a measured one from the Crystallography Open Database"}, "values": {"refractive_index_at_long_wavelengths": 1.92, "electronic_permittivity": 3.69, "refractive_index_at_589_nm": 2.12, "refractive_index_at_589_nm_by_polarisation": {"at 15° from a": 1.9, "at 33° from c": 1.99, "along b": 2.45}, "birefringence_at_long_wavelengths": 0.142, "birefringence_at_589_nm": 0.552, "abbe_number": null, "onset_of_direct_absorption_at_1_per_μm_eV": 2.42, "onset_above_band_gap_eV": 0.0, "onset_of_direct_absorption_at_10_per_μm_eV": 2.51, "direct_absorption_at_589_nm_per_μm": 0, "efficiency_of_an_ideal_solar_cell_0.5_μm_thick_by_direct_absorption_percent": 14.1}, "ground_state": {"method": "r²SCAN+rVV10", "program": "dft", "energy_above_hull_meV_per_atom": 231, "magnetic_order": "none"}, "notes_on_the_results": {"notes": ["Every transition is moved up by 0.57 eV, which makes the least direct gap 2.42 eV, as in HSE06. That is also its band gap.", "The transition across r²SCAN+rVV10's least direct gap, at the zone-boundary point k = (1, 0, −0.5), is allowed: its Kane energy 2|p|²/m is 3.95 eV, as a mean over polarisations.", "Some polarisation reaches 1 per μm at 2.42 eV, and at 4.35 eV all of them do, a spread of 1.93 eV. The first polarisation lies along b and the last perpendicular to the ab plane, 90° apart.", "Up to 9 eV, the mean ε₂, smoothed by 0.1 eV, has 5 peaks, of which the lowest in energy and the most prominent are 3.2 at 2.8 eV, 2.0 at 5.5 eV, 5.3 at 6.4 eV and 3.1 at 7.5 eV.", "The mean index rises by 0.4468 from 656 to 486 nm, for an Abbe number of 2.5, which doesn't count, since the crystal absorbs at or near those wavelengths.", "Sunlight (AM1.5G) offers 7.3 mA/cm² above the band gap of 2.42 eV, of which a film 500 nm thick on a mirror, with no reflection at its front, absorbs 7.2. With only the radiative loss of a perfect absorber with that gap, a film's efficiency would be 14.1%.", "Spin–orbit coupling, which is left out, narrows the least direct gap by 0.18 eV, and may move the onsets by as much.", "The remaining notes are on the crystal's structure and ground state.", "In our tests on crystals of molecules, so narrow a gap in r²SCAN+rVV10 was typically 25 to 40% narrower than HSE06's."]}, "run_times": {"this_property": ["HSE06 single point with band energies (36 atoms, 36 k-points, bands at 2 k-points): 51 s on 16 vCPUs (Intel Xeon).", "r²SCAN+rVV10 single point with independent-particle optics (36 atoms, 50 k-points, 154 bands, k·p interpolation between the k-points): 33 s on 16 vCPUs (Intel Xeon).", "r²SCAN+rVV10 single point with independent-particle optics (36 atoms, 50 k-points, 1 k-point for the optics, 47 empty bands): 28 s on 16 vCPUs (Intel Xeon).", "Together these used 30 vCPU-minutes."]}}